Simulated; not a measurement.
{"formula": "K2NiZr2F12·6H2O", "space_group": "P2_1/c", "property": "surface energy and band edges", "of": {"face": "(0 1 0)", "termination": "KF, with 2 H at 0.24 Å beneath it as cut"}, "method": {"name": "r²SCAN+U (U = 2.4 eV on Ni) on a slab", "program": "dft"}, "notes": ["With a U, the d or f electrons at a face may have several states, and no other was sought.", "The slab is bare and stoichiometric. A learned potential (PET-OMat) chose its cut and starting positions, from which r²SCAN+U relaxed it.", "The remaining notes are on the crystal's structure and ground state.", "In our tests on five chlorides and bromides, the gap in r²SCAN with a U was up to 1.5 eV too narrow. We have tested no fluoride, whose gap may be several eV too narrow.", "r²SCAN+U can choose the wrong magnetic order, or give one to a crystal that really has none."], "caution": "Some of these results are doubtful; see the notes after them.", "structure": {"cell": {"a": 6.549, "b": 9.956, "c": 12.871, "beta": 113.65}, "sites": [["K", "4e", 0.3805, 0.2202, 0.4154], ["Ni", "2a", 0, 0, 0], ["Zr", "4e", 0.1879, 0.0147, 0.6479], ["O", "4e", 0.0841, 0.6172, 0.644], ["O", "4e", 0.1827, 0.6262, 0.4402], ["O", "4e", 0.2829, 0.1152, 0.0717], ["H", "4e", 0.0818, 0.6938, 0.3907], ["H", "4e", 0.1147, 0.5695, 0.7148], ["H", "4e", 0.1916, 0.6906, 0.66], ["H", "4e", 0.2375, 0.5734, 0.3926], ["H", "4e", 0.2672, 0.1814, 0.1242], ["H", "4e", 0.4141, 0.0613, 0.1167], ["F", "4e", 0.0324, 0.6166, 0.0054], ["F", "4e", 0.0782, 0.0328, 0.3176], ["F", "4e", 0.1568, 0.2126, 0.6901], ["F", "4e", 0.3489, 0.665, 0.1936], ["F", "4e", 0.3589, 0.0277, 0.8238], ["F", "4e", 0.4278, 0.0699, 0.6002]], "relaxed_in": "r²SCAN+U (U = 2.4 eV on Ni)", "starting_structure": "a measured one from the Crystallography Open Database", "slab": {"atoms": 140, "thickness_A": 19.9, "surface_cell": {"a": 6.55, "b": 11.87, "gamma": 96.7}}}, "values": {"surface_energy_J_per_m2": null, "ionisation_energy_eV": null, "electron_affinity_eV": null}, "ground_state": {"method": "r²SCAN+U", "program": "dft", "energy_above_hull_meV_per_atom": 0, "magnetic_order": "ferromagnetic", "kind_of_order_is_decided_in_this_method": false}, "notes_on_the_results": {"notes": ["More than 3.5 Å below the face, neighbouring atoms move 1.2 Å against each other as the slab relaxes, so it may no longer be a piece of this crystal. So its figures are unreliable, and none is given as a value.", "The cut breaks 7.8 K–O (2.86 to 3.26 Å) and 5.2 K–F (2.75 to 2.76 Å) bonds per nm², besides 5.2 H–F (1.69 to 1.72 Å) contacts and 2.6 H···F (1.76 Å) hydrogen bonds, for the two new faces together.", "The remaining notes are on the crystal's structure and ground state.", "The magnetic order is undecided, since the lowest states are too close to rank with confidence."], "on_the_method": {"known_error": "None applies, since it gives no value."}}, "run_times": {"this_property": ["The learned potential PET-OMat, first guess at the structure, which DFT may not use (70 atoms): 14 s on 4 vCPUs (Intel Xeon).", "The learned potential PET-OMat, screening and relaxations of candidate slabs, 5 runs: from 8 s (at most 96 atoms) to 18 min (at most 200 atoms, 7 faces) on 16 vCPUs, summing to 29 min.", "r²SCAN+U relaxation in a fixed cell, 5 runs (spin-polarised, cell with vacuum): from 63 s (70 atoms, 6 k-points, 7 steps) to 3.4 min (140 atoms, 6 k-points, 10 steps) on 16 vCPUs (AMD EPYC), summing to 14 min.", "r²SCAN+U single point, 10 runs (spin-polarised): from 24 s (70 atoms, 30 k-points) to 2.8 min (210 atoms, 6 k-points, cell with vacuum) on 16 vCPUs, summing to 12 min.", "r²SCAN+U single point with band energies, 4 runs (spin-polarised): from 16 s (70 atoms, 12 k-points, bands at 1 k-point) to 5.0 min (210 atoms, 6 k-points, bands at 12 k-points, cell with vacuum) on 16 vCPUs (AMD EPYC), summing to 9.6 min.", "HSE06 single point with band energies (70 atoms, 12 k-points, bands at 1 k-point, spin-polarised): 60 s on 32 vCPUs (AMD EPYC).", "HSE06 single point, 2 runs (spin-polarised, cell with vacuum): 2.3 min (70 atoms, 4 k-points) and 4.7 min (140 atoms, 2 k-points) on 16 vCPUs (Intel Xeon).", "Together these used 19 vCPU-hours.", "These runs were for 3 cuts of its faces together."]}}